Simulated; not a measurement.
{"formula": "Y2HfNbN4", "space_group": "P2/m", "property": "plasma frequency and Fermi velocity", "method": {"name": "r²SCAN", "program": "The DFT code and BoltzTraP2 26.3.1", "known_error": "In our tests on 28 metals, its plasma frequencies missed the measured ones by 13% in the median and were mostly too high, most of all in the magnets Fe and FeSn, at 1.7 and 2.6 times the measured."}, "notes": ["BoltzTraP2 interpolated the bands from 4054 irreducible k-points. The sums over the Fermi surface are at 300 K, without spin–orbit coupling. The plasma frequency is Drude's, unscreened. All electrons are taken to have one mean free path λ, which isn't calculated. Correlations that make electrons heavier are left out."], "structure": {"cell": {"a": 5.676, "b": 3.268, "c": 5.744, "beta": 109.19}, "sites": [["Y", "1a", 0, 0, 0], ["Y", "1e", 0.5, 0.5, 0], ["Hf", "1f", 0, 0.5, 0.5], ["Nb", "1g", 0.5, 0, 0.5], ["N", "2m", 0.2405, 0, 0.7263], ["N", "2n", 0.2562, 0.5, 0.2728]], "relaxed_in": "r²SCAN", "starting_structure": "a calculated one from the Alexandria database"}, "values": {"plasma_frequency_eV": 5.09, "rms_fermi_velocity_1e5_m_per_s": 6.38, "resistivity_times_mean_free_path_1e-16_ohm_m2": 12.7, "lowest_plasma_frequency_eV": 4.63, "highest_plasma_frequency_eV": 5.33, "resistivity_times_mean_free_path_along_best_axis_1e-16_ohm_m2": 11.6, "resistivity_times_mean_free_path_along_worst_axis_1e-16_ohm_m2": 15.2}, "ground_state": {"method": "r²SCAN", "program": "dft", "energy_above_hull_meV_per_atom": 56, "magnetic_order": "none"}, "notes_on_the_results": {"notes": ["The plasma frequency is 5.33 eV along b, 5.29 at 3° from [10−1] and 4.63 at 2° from [101], with a root mean square of 5.09. On their own k-mesh, these sums have 0.31 states per eV and atom at the Fermi level.", "The resistivity times λ is 11.6 × 10⁻¹⁶ Ω m² at 2° from [10−1], 12.0 along b and 15.2 along [101], with a harmonic mean of 12.7."]}, "run_times": {"this_property": ["r²SCAN single point with band energies, 8 runs (8 atoms, 420 k-points): from 12 s (bands at 320 k-points) to 34 s (bands at 1,456 k-points) on 16 vCPUs (Intel Xeon), summing to 3.0 min.", "BoltzTraP2, band interpolation and Boltzmann transport, 3 runs (8 atoms, 4 bands): from 6 s (200 irreducible k-points) to 19 s (1,456 irreducible k-points) on 4 vCPUs (AMD EPYC), summing to 33 s.", "BoltzTraP2, band interpolation and Boltzmann transport (8 atoms, 4 bands, 4,054 irreducible k-points): 63 s on 32 vCPUs (AMD EPYC).", "Together these used 83 vCPU-minutes."]}}